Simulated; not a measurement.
{"series": "Ti through sheets with O in place of one chalcogen of the upper face", "what_changes": "the sheet", "about": "These values are gathered from the members' own records, and the series may have further members that aren't given here. A pair of members is compared in the methods that have both. The methods disagree on it if two put it in opposite orders, each by more than any stated margin, and it's otherwise too close to tell if one is within that margin. Signs are counted likewise. A percentage is null where the mean size is within the margin. Agreement between methods doesn't show that they're right.", "quantities": [{"quantity": "the barrier for one neutral atom to pass through, from where it lands on the upper face (0 where it falls into the opening; a low one can hide a deep trap, as it leaves out the energy to get away), in eV"}, {"quantity": "the atom's binding energy in the deepest minimum that was found at the opening with the sheet's atoms in their places, from the free atom (positive where it binds), in eV", "methods_and_checks": ["Plane-wave PAW DFT in our DFT code, on a neutral, free-standing sheet. r²SCAN+rVV10 (in TaS₂ and NbS₂, rev-vdW-DF2) relaxed the minima and paths, which the learned potential PET-MAD-S 1.6 proposed, and the other functionals are single points at its structures. The barriers are unchecked, as we found no measured one for a metal's passage through a known opening. Against related measurements, mostly on supported sheets or bulk crystals, r²SCAN+rVV10 missed two of our marks. Taking a top under the free atom's energy plus 0.3 eV as passable, it gave 4 of 5 reported outcomes (3 of them inferred with DFT's help), but not the only one that was blocked, Au at bilayer silica. For K on graphene it gave a binding 46% (0.46 eV) stronger, and a height just over 7% lower, than those on graphite, against marks of 25% and 7%. It met our marks on 6 bond lengths in graphene's holes (1.2% off on average; 4 are EXAFS fits of N-doped carbon powders) and on adatoms' sites and magnetism (5 of 6 right, but not Co's site). The search can miss a lower path or minimum. A second one, with other random starts and twice the effort, moved 5 of 58 random cases' barriers by over 0.1 eV: one down by 0.4 eV (53%), and four up by 8 to 14%. Another learned potential led DFT to a barrier over 0.1 eV lower in 2 of 27 (by 4 to 5%), and to such a deeper minimum in 1 of 28 (by 7% of its binding). Cells about twice as large moved 10 barriers by 0.05 eV on average (1.5% of their mean, but 45% of the smallest), and their binding energies by up to 7%, though the cases that depend most on the k-mesh weren't among them. In 4 cases VASP, on the same structures, differed by up to 0.02 eV in the barrier (at most 8%) and up to 0.13 eV in the binding energy (29% of that one)."], "members": [{"member": "monolayer 1H-MoSe₂", "r²SCAN+rVV10": 3.3, "HSE06+rVV10": 3.32, "rev-vdW-DF2": 3.65, "RPBE": 2.84}, {"member": "monolayer 1H-MoS₂", "note": "In r²SCAN+rVV10 a minimum with an atom of the sheet out of its place lies 0.78 eV deeper.", "r²SCAN+rVV10": 3.39, "HSE06+rVV10": 3.34, "rev-vdW-DF2": 3.78, "RPBE": 2.99}, {"member": "monolayer 1H-MoTe₂", "note": "In its deepest minimum the guest has taken the site of one Mo, which it has pushed 2.1 Å away. That minimum still counts, as that atom keeps at least half of its bonds.", "r²SCAN+rVV10": 5.19, "HSE06+rVV10": 5.49, "rev-vdW-DF2": 5.5, "RPBE": 4.71}, {"member": "monolayer 1H-TaS₂", "rev-vdW-DF2": 7.01, "r²SCAN+rVV10": 6.38, "RPBE": 6.19}, {"member": "monolayer 1H-WSe₂", "note": "In r²SCAN+rVV10 a minimum with an atom of the sheet out of its place lies 0.94 eV deeper.", "r²SCAN+rVV10": 2.74, "HSE06+rVV10": 2.71, "rev-vdW-DF2": 3.11, "RPBE": 2.3}, {"member": "monolayer 1H-WS₂", "r²SCAN+rVV10": 2.73, "HSE06+rVV10": 2.7, "rev-vdW-DF2": 3.12, "RPBE": 2.3}], "agreement": {"margin": 0.1, "all methods": {"on_each_member's_sign": {"agree": 6, "disagree": 0}, "on_each_pair's_order": {"agree": 13, "disagree": 0}}, "rev-vdW-DF2 against r²SCAN+rVV10": {"on_each_member's_sign": {"agree": 6, "disagree": 0}, "on_each_pair's_order": {"agree": 13, "disagree": 0}, "mean_difference": 0.407, "mean_absolute_difference_as_percent_of_the_mean_size": 10.3, "mean_absolute_difference_in_changes_between_members_as_percent_of_their_mean_size": 6.8}, "RPBE against r²SCAN+rVV10": {"on_each_member's_sign": {"agree": 6, "disagree": 0}, "on_each_pair's_order": {"agree": 13, "disagree": 0}, "mean_difference": -0.4, "mean_absolute_difference_as_percent_of_the_mean_size": 10.1, "mean_absolute_difference_in_changes_between_members_as_percent_of_their_mean_size": 6.4}, "HSE06+rVV10 against r²SCAN+rVV10": {"on_each_member's_sign": {"agree": 5, "disagree": 0}, "on_each_pair's_order": {"agree": 8, "disagree": 0}, "mean_difference": 0.042, "mean_absolute_difference_as_percent_of_the_mean_size": 2.5, "mean_absolute_difference_in_changes_between_members_as_percent_of_their_mean_size": 13.5}}}]}